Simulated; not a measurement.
{"formula": "NaSmSe2", "space_group": "R-3m", "property": "point defect", "of": {"defect": "Se vacancy"}, "method": {"name": "HSE06 supercell at one k-point, with the atoms held where r²SCAN+rVV10 left them after a search in PBEsol, and corrected for its size", "program": "VASP 6.6.1, with our DFT code for the band gap and the permittivities, and pydefect 0.10.1 for the correction", "known_error": "Seven anion vacancies' levels were 0.5 eV from measured ones on average."}, "notes": ["Charges from +2 to 0 were calculated, in a supercell of 48 atoms whose images lie 11.1 Å apart. There, at one mean-value k-point, away from Γ, VASP relaxed six defect structures with PBEsol, and then, with r²SCAN+rVV10, the best at each charge that the defect held. A relaxation stops, often at its first step in the second functional, once it is predicted to gain under 4 meV more in the first or 8 meV in the second, and that gain is counted. One that runs out of steps may have up to 50 meV left. The size correction (after Kumagai and Oba) uses a static permittivity of 9.2 to 16.2 by axis.", "The remaining notes are on the crystal's structure and ground state.", "Sm is calculated as trivalent, with its 4f electrons held in the core, so their moment and levels are left out. Its PAW file is pslibrary's, regenerated with an added f projector that was set by agreement with VASP.", "Sm's empty 4f level may really lie below the conduction band, and narrow the gap.", "The gap in r²SCAN+rVV10 is usually too narrow, unless a real 4f level lies inside it."], "caution": "Some of these results are doubtful; see the notes after them.", "values": {"host_band_gap_eV": 2.54, "stable_charges": [2, 1, 0], "further_charges_may_be_stable": true, "transition_levels": [{"charges": "+2/+1", "above_valence_band_eV": 1.75, "below_conduction_band_eV": 0.79}, {"charges": "+1/0", "above_valence_band_eV": 2.44, "below_conduction_band_eV": 0.1}]}, "structure": {"cell": {"a": 4.191, "c": 20.617}, "sites": [["Na", "3a", 0, 0, 0], ["Sm", "3b", 0, 0, 0.5], ["Se", "6c", 0, 0, 0.2458]], "relaxed_in": "r²SCAN+rVV10", "starting_structure": "a calculated one from the Materials Project"}, "ground_state": {"method": "r²SCAN+rVV10", "program": "our DFT code", "energy_above_hull_meV_per_atom": 0, "magnetic_order_without_4f_moments": "none"}, "notes_on_the_results": {"notes": ["VASP then ran HSE06 on three of the defect's structures and on the perfect cell, with the atoms held. Those are the states that were stable in r²SCAN or might become so, and the hybrid hasn't tested any other charge. The valence-band top is the perfect cell's highest level, moved by r²SCAN's step from its k-point to the true top, and the gap of 2.5 eV is HSE06's by our DFT code. The 4f electrons of Sm are held in the core, so any band edge, level or trapping that they would bring is left out.", "As the Fermi level rises through the gap, the defect's charge goes from +2 to +1, then 0. (+2/+1) lies 1.75 eV above the valence-band top and 0.79 eV below the conduction-band bottom. (+1/0) lies 2.44 eV above the valence-band top and 0.10 eV below the conduction-band bottom. No negative state was found to be stable in the gap.", "Counting from the valence-band top, the study from r²SCAN+rVV10's energies, in the same gap, has (+2/+1) at 1.57 eV; (+1/0) at 2.39 eV. Not all of that study's levels are settled.", "At a charge of +2, its 3 nearest Sm (at first 2.92 Å away) move about 0.3 Å outwards, and its 3 nearest Na (at first 3.02 Å away) move about 0.25 Å outwards. At a charge of +1, with one unpaired electron and 71% of the atoms' spin on three Sm, its 3 nearest Sm (at first 2.92 Å away) move about 0.1 Å outwards, and its 3 nearest Na (at first 3.02 Å away) move about 0.1 Å outwards. At a charge of 0, its 3 nearest Sm (at first 2.92 Å away) move about 0.05 Å inwards, and its 3 nearest Na (at first 3.02 Å away) move about 0.05 Å inwards.", "No run was made at a negative charge, since the search stops where PBEsol shows no level of the defect's own for more electrons, so such a state isn't ruled out.", "HSE06 often makes so wide a gap too narrow, by a few tenths of an eV or, in the widest, by over 2 eV, so levels may lie further from one edge or both than is given, and one just inside the true gap may be missed.", "The remaining notes are on the crystal's structure and ground state.", "An estimate puts this formula's other structure higher. It rests on a stored DFT result in VASP's r²SCAN+rVV10, shifted by a fit to the scale of our DFT code's r²SCAN+rVV10. Only the shift depends on a structure that a learned potential relaxed."]}, "run_times": {"this_property": ["Our DFT code, r²SCAN single point, 2 runs (4 atoms): 6 s (108 k-points) and 8 s (392 k-points) on 4 vCPUs (AMD EPYC).", "Our DFT code, r²SCAN single point with band energies, 3 runs (4 atoms): from 5 s (196 k-points, bands at 4 k-points) to 9 s (108 k-points, bands at 68 k-points) on 4 vCPUs (AMD EPYC), summing to 20 s.", "Our DFT code, HSE06 single point with band energies (4 atoms, 108 k-points, bands at 1 k-point): 18 s on 16 vCPUs (AMD EPYC).", "Our DFT code, r²SCAN DFPT Γ-point phonons, permittivity and Born charges with their ground state (4 atoms, 196 k-points, 256-point k-mesh for the field's response in a reduced basis, 1,944-point k-mesh for the sum of the electric susceptibility): 4.8 min on 4 vCPUs (AMD EPYC).", "pydefect, finite-size charge corrections, 8 runs: 2 to 4 s each on 4 vCPUs, summing to 25 s.", "Its runs, timed or not, include those on the perfect crystal, and the semilocal search for the defect's structures."]}}